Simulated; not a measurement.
{"formula": "LaNi5Ge2", "space_group": "Immm", "property": "plasma frequency and Fermi velocity", "method": {"name": "r²SCAN", "program": "The DFT code and BoltzTraP2 26.3.1", "known_error": "In our tests on 28 metals, its plasma frequencies missed the measured ones by 13% in the median and were mostly too high, most of all in the magnets Fe and FeSn, at 1.7 and 2.6 times the measured."}, "notes": ["BoltzTraP2 interpolated the bands from 5541 irreducible k-points. The sums over the Fermi surface are at 300 K, without spin–orbit coupling. The plasma frequency is Drude's, unscreened. All electrons are taken to have one mean free path λ, which isn't calculated. Correlations that make electrons heavier are left out."], "values": {"plasma_frequency_eV": 2.95, "rms_fermi_velocity_1e5_m_per_s": 2.85, "resistivity_times_mean_free_path_1e-16_ohm_m2": 17.9, "lowest_plasma_frequency_eV": 2.61, "highest_plasma_frequency_eV": 3.22, "resistivity_times_mean_free_path_along_best_axis_1e-16_ohm_m2": 15.7, "resistivity_times_mean_free_path_along_worst_axis_1e-16_ohm_m2": 21.3}, "structure": {"cell": {"a": 3.76, "b": 6.608, "c": 9.361}, "sites": [["La", "2a", 0, 0, 0], ["Ni", "2d", 0.5, 0, 0.5], ["Ni", "8l", 0, 0.184, 0.3574], ["Ge", "4j", 0.5, 0, 0.2569]], "relaxed_in": "r²SCAN", "starting_structure": "a calculated one from the Alexandria database"}, "ground_state": {"method": "r²SCAN", "program": "dft", "energy_above_hull_meV_per_atom": 70, "magnetic_order": "none"}, "notes_on_the_results": {"notes": ["The plasma frequency is 3.22 eV along a, 3.00 along b and 2.61 along c, with a root mean square of 2.95. On their own k-mesh, these sums have 0.60 states per eV and atom at the Fermi level.", "The resistivity times λ is 15.7 × 10⁻¹⁶ Ω m² along a, 17.4 along b and 21.3 along c, with a harmonic mean of 17.9."]}, "run_times": {"this_property": ["r²SCAN single point with band energies (8 atoms, 432 k-points, bands at 114 k-points): 28 s on 4 vCPUs (AMD EPYC).", "r²SCAN single point with band energies, 13 runs (8 atoms, 432 k-points): from 11 s (bands at 283 k-points) to 21 s (bands at 1,108 k-points) on 16 vCPUs (AMD EPYC), summing to 3.3 min.", "BoltzTraP2, band interpolation and Boltzmann transport, 4 runs (8 atoms, 6 bands): from 5 s (114 irreducible k-points) to 28 s (1,976 irreducible k-points) on 4 vCPUs (AMD EPYC), summing to 47 s.", "BoltzTraP2, band interpolation and Boltzmann transport (8 atoms, 6 bands, 5,541 irreducible k-points): 2.6 min on 32 vCPUs (AMD EPYC).", "Together these used 2.4 vCPU-hours."]}}